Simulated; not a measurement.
{"formula": "Zn4SeS3", "space_group": "R3m", "property": "point defect", "of": {"defect": "S vacancy", "site": ["S", "3a", 0, 0, 0.558]}, "method": {"name": "HSE06 supercell at one k-point, with the atoms held where r²SCAN left them after a search in PBEsol, and corrected for its size", "program": "VASP 6.6.1, with our DFT code for the band gap and the permittivities, and pydefect 0.10.1 for the correction", "known_error": "Seven anion vacancies' levels were 0.5 eV from measured ones on average."}, "notes": ["Charges from +2 to −2 were calculated, in a supercell of 56 atoms whose images lie 10.2 Å apart. There, at one mean-value k-point, away from Γ, VASP relaxed 15 defect structures with PBEsol, and then, with r²SCAN, the best at each charge that the defect held. A relaxation stops, often at its first step in the second functional, once it is predicted to gain under 4 meV more in the first or 8 meV in the second, and that gain is counted. One that runs out of steps may have up to 50 meV left. The size correction (after Kumagai and Oba) uses a static permittivity of 8.8. Of three sites it is on the one that is lowest at a charge of +2, by 0.06 and 0.07 eV in PBEsol. Its other charges were started only there, and on another site its levels may differ.", "The remaining notes are on the crystal's structure and ground state.", "The gap in r²SCAN is typically 20 to 30% too narrow, by our tests."], "caution": "Some of these results are doubtful; see the notes after them.", "values": {"host_band_gap_eV": 2.72, "stable_charges": [2, 0, -2], "further_charges_may_be_stable": true, "transition_levels": [{"charges": "+2/0", "above_valence_band_eV": 1.25, "below_conduction_band_eV": 1.47}, {"charges": "0/-2", "above_valence_band_eV": 2.5, "below_conduction_band_eV": 0.22}]}, "structure": {"cell": {"a": 3.859, "c": 37.837}, "sites": [["Zn", "3a", 0, 0, 0], ["Zn", "3a", 0, 0, 0.2445], ["Zn", "3a", 0, 0, 0.4963], ["Zn", "3a", 0, 0, 0.748], ["Se", "3a", 0, 0, 0.3092], ["S", "3a", 0, 0, 0.0615], ["S", "3a", 0, 0, 0.558], ["S", "3a", 0, 0, 0.8097]], "relaxed_in": "r²SCAN", "starting_structure": "a calculated one from the Alexandria database"}, "ground_state": {"method": "r²SCAN", "program": "our DFT code", "energy_above_hull_meV_per_atom": 10, "magnetic_order": "none"}, "notes_on_the_results": {"notes": ["VASP then ran HSE06 on five of the defect's structures and on the perfect cell, with the atoms held. Those are the states that were stable in r²SCAN or might become so, and the hybrid hasn't tested any other charge. The valence-band top is the perfect cell's highest level, moved by r²SCAN's step from its k-point to the true top, and the gap of 2.7 eV is HSE06's by our DFT code.", "As the Fermi level rises through the gap, the defect's charge goes from +2 to 0, then −2. (+2/0) lies 1.25 eV above the valence-band top and 1.47 eV below the conduction-band bottom. It takes more than one electron at once (negative U), and there the charge +1 lies 0.45 eV higher. (0/−2) lies 2.50 eV above the valence-band top and 0.22 eV below the conduction-band bottom. It takes more than one electron at once, but there the charge −1 lies 0.03 eV higher, so near that a negative U isn't shown.", "Counting from the valence-band top, the study from r²SCAN's energies, in the same gap, has (+2/0) at 1.21 eV; (0/−2) at 2.33 eV.", "At a charge of +2, its 4 nearest Zn (at first 2.35 Å away) move about 0.6 Å outwards. At a charge of 0, its 4 nearest Zn (at first 2.35 Å away) move by up to 0.6 Å outwards and 0.5 Å inwards. At a charge of −2, its 4 nearest Zn (at first 2.35 Å away) move about 0.45 Å inwards.", "That near the conduction-band bottom, and at so high a charge, (0/−2) may not lie in the gap at all, given the error of the correction for the cell's size.", "The study in r²SCAN has these doubts, which the hybrid hasn't tested. With the Fermi level at the conduction-band bottom, Se on S's site and a distant vacancy of Se together cost 0.5 eV less, so there this vacancy may turn into such a pair.", "HSE06 often makes so wide a gap too narrow, by a few tenths of an eV or, in the widest, by over 2 eV, so levels may lie further from one edge or both than is given, and one just inside the true gap may be missed."]}, "run_times": {"this_property": ["Our DFT code, r²SCAN single point (8 atoms, 100 k-points): 6 s on 4 vCPUs (AMD EPYC).", "Our DFT code, HSE06 single point (8 atoms, 100 k-points): 10 min on 16 vCPUs (AMD EPYC).", "Our DFT code, r²SCAN single point with band energies (8 atoms, 128 k-points, bands at 4 k-points): 7 s on 4 vCPUs (Intel Xeon 6975P-C).", "Our DFT code, r²SCAN DFPT Γ-point phonons, permittivity and Born charges with their ground state (8 atoms, 98 k-points, 392-point k-mesh for the density and further k-points of its own for the field's response): 34 s on 16 vCPUs (AMD EPYC).", "pydefect, finite-size charge corrections, 20 runs: 2 to 3 s each on 4 vCPUs (AMD EPYC), summing to 49 s.", "Its runs, timed or not, include those on the perfect crystal, and the semilocal search for the defect's structures."]}}